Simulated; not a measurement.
{"formula": "PrGeBO5", "space_group": "P3_1", "property": "orbital make-up of the electronic states", "method": {"name": "r²SCAN, with Löwdin's projections of the states", "program": "our DFT code", "known_error": "In our tests on 61 crystals, our DFT code and VASP agreed within 0.05 eV on a centre and 1 point on a share nine times in ten, but another choice of orbitals often changes a share by 10 to 60% of itself, and typically moves a centre by 0.1 eV, or by 0.3 for an early metal's d and 0.7 for a metal's p."}, "notes": ["Our DFT code projects the states on free atoms' orbitals, made orthogonal by Löwdin's method, and our own script averages over energy, so counts and shares are approximate.", "A shell's centre is the mean energy of the middle 80% of its filled states, over all its element's atoms, and its marks are the means around their 10% and 90% points. Its count includes its share of the bonds, so a formally empty shell has one too.", "What a shell has below the lowest energy that is counted, as in the 2s bands of N, O and F, is left out, so its count can be short.", "Energies are from the valence-band top, and states are counted down to −12 eV, or −17 for Ge 4s. A shell may have gaps between its marks, so its centre is a mean and needn't be a level. Weight in a distant band can pull a mark far out, and the centre too.", "The shares of the highest filled and the lowest empty state are means over any states that are degenerate with them. Those within 0.3 eV can differ, since a flatter band nearby can outweigh that state.", "The d shell of Pr is wide enough to take in part of the neighbours' states, so its weight in the filled states can be too high.", "The remaining notes are on the crystal's structure and ground state.", "Pr is calculated as trivalent, with its 4f electrons held in the core, so their moment and levels are left out. Its PAW file is pslibrary's, regenerated with an added f projector that was set by agreement with VASP.", "Pr's filled 4f level can really lie above the anions' bands, and narrow the gap greatly.", "The gap in r²SCAN is usually too narrow, unless a real 4f level lies inside it."], "caution": "Some of these results are doubtful; see the notes after them.", "structure": {"cell": {"a": 6.983, "c": 6.802}, "sites": [["Pr", "3a", 0.0021, 0.4156, 0], ["Ge", "3a", 0.4226, 0.0066, 0.1673], ["B", "3a", 0.0163, 0.8996, 0.9697], ["O", "3a", 0.02, 0.0646, 0.1019], ["O", "3a", 0.138, 0.6126, 0.6762], ["O", "3a", 0.1564, 0.3508, 0.3439], ["O", "3a", 0.3259, 0.1411, 0.3278], ["O", "3a", 0.5474, 0.3892, 0.6535]], "relaxed_in": "r²SCAN", "starting_structure": "a calculated one from the Materials Project"}, "values": {"filled_shells": {"Pr 5d": {"electrons_per_atom": 1.1, "centre_eV": -2.7, "lower_mark_eV": -5.3, "upper_mark_eV": -1.1}, "Ge 4s": {"electrons_per_atom": 0.6, "centre_eV": -7.18, "lower_mark_eV": -10.7, "upper_mark_eV": -4.4}, "Ge 4p": {"electrons_per_atom": 1.0, "centre_eV": -4.04, "lower_mark_eV": -6.5, "upper_mark_eV": -2.0}, "B 2p": {"electrons_per_atom": 1.0, "centre_eV": -5.58, "lower_mark_eV": -7.6, "upper_mark_eV": -2.8}, "O 2p": {"electrons_per_atom": 4.9, "centre_eV": -2.62, "lower_mark_eV": -6.5, "upper_mark_eV": -0.8}}, "shares_within_0.3_eV_of_the_valence_band_top_percent": {"O 2p": 97, "B 2p": 1, "Pr 5d": 1, "the rest": 2}, "shares_within_0.3_eV_of_the_conduction_band_bottom_percent": {"Ge 4s": 20, "O 2p": 14, "Pr 5d": 5, "Ge 4p": 2, "B 2p": 1, "the rest": 58}, "shares_of_the_highest_filled_state_percent": {"O 2p": 97, "Pr 5d": 1, "B 2p": 1, "the rest": 1}, "shares_of_the_lowest_empty_state_percent": {"Ge 4s": 19, "O 2p": 12, "Pr 5d": 4, "Ge 4p": 1, "B 2p": 1, "the rest": 63}}, "ground_state": {"method": "r²SCAN", "program": "our DFT code", "energy_above_hull_meV_per_atom": 0, "magnetic_order_without_4f_moments": "none"}, "notes_on_the_results": {"notes": ["The rest of the states lies in shells that aren't named, such as most elements' outer s, or in no orbital, as between the atoms. At the conduction-band bottom it is so large that the named shells are a poor description. Most metals' empty p shells aren't projected on, so their neighbours' counts and shares take in part of that weight."]}, "run_times": {"this_property": ["Our DFT code, r²SCAN single point with density of states (24 atoms, 4×4×4 k-mesh, 648-point k-mesh for the density of states): 61 s on 16 vCPUs (AMD EPYC)."]}}